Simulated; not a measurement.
{"formula": "Y6PdBr10", "space_group": "P-1", "property": "point defect", "of": {"defect": "Te on Br's site", "site": ["Br", "2i", 0.4479, 0.8182, 0.0881]}, "method": {"name": "HSE06 supercell at one k-point, with the atoms held where r²SCAN+rVV10 left them after a search in PBEsol, and corrected for its size", "program": "VASP 6.6.1, with our DFT code for the band gap and the permittivities, our DFT code for the step to the valence-band top, and pydefect 0.10.1 for the correction", "known_error": "Only two deep acceptors' levels were checked, which were 0.06 and 0.13 eV deeper than measured. Any check of this hybrid's levels against measurement, here or in the notes, used r²SCAN's step from the supercell's highest filled level to the valence-band top. None was repeated with the hybrid's own step, which is used here. That step is calculated in our DFT code, and is taken to be the same in VASP."}, "notes": ["Charges from +1 to −1 were calculated, in a supercell of 51 atoms whose images lie 10.6 Å apart. There, at one mean-value k-point, away from Γ, VASP relaxed ten defect structures with PBEsol, and then, with r²SCAN+rVV10, the best at each charge that the defect held. A relaxation stops, often at its first step in the second functional, once it is predicted to gain under 4 meV more in the first or 8 meV in the second, and that gain is counted. One that runs out of steps may have up to 50 meV left. The size correction (after Kumagai and Oba) uses a static permittivity of 8.7 to 12.5 by axis. Of three sites it is on the one that is lowest at a charge of −1, by 0.48 and 0.94 eV in PBEsol. Its other charges were started only there, and on another site its levels may differ. Of the five sites that Br has, only three were calculated.", "Only the nearest neighbours are listed, so longer bonds may be left out."], "caution": "Some of these results are doubtful; see the notes after them.", "structure": {"cell": {"a": 7.213, "b": 9.058, "c": 9.062, "alpha": 108.76, "beta": 97.17, "gamma": 106.13}, "sites": [["Y", "2i", 0.0227, 0.6912, 0.9009], ["Y", "2i", 0.1254, 0.0423, 0.7455], ["Y", "2i", 0.3742, 0.1437, 0.1847], ["Pd", "1a", 0, 0, 0], ["Br", "2i", 0.0898, 0.371, 0.8206], ["Br", "2i", 0.2016, 0.7288, 0.637], ["Br", "2i", 0.2673, 0.084, 0.4645], ["Br", "2i", 0.373, 0.4702, 0.2781], ["Br", "2i", 0.4479, 0.8182, 0.0881]], "relaxed_in": "r²SCAN+rVV10", "starting_structure": "a calculated one from the Materials Project"}, "values": {"host_band_gap_eV": 0.72, "stable_charges": [0, -1], "transition_levels": [{"charges": "0/-1", "above_valence_band_eV": null, "below_conduction_band_eV": null}]}, "ground_state": {"method": "r²SCAN+rVV10", "program": "our DFT code", "energy_above_hull_meV_per_atom": 14, "magnetic_order": "none"}, "notes_on_the_results": {"notes": ["VASP then ran HSE06 on two of the defect's structures and on the perfect cell, with the atoms held. Those are the states that were stable in r²SCAN or might become so, and the hybrid hasn't tested any other charge. The valence-band top is the perfect cell's highest level, moved by HSE06's own step from its k-point to the true top, and the gap of 0.7 eV is HSE06's by our DFT code. The step from the perfect cell's highest filled level to the valence-band top is 0.25 eV, by two HSE06 runs in our DFT code on r²SCAN+rVV10's structures: the perfect supercell at its one k-point, and the crystal's own cell on a k-mesh. Having only one k-point shifts that level, usually downwards through the exact exchange, and counting the step from it cancels that error.", "A carrier is widely spread in the hybrid. In so small a cell its exchange with itself and the size correction then make its level too deep, so that isn't settled. In our tests such acceptors came out 0.15 to 0.35 eV deeper than measured.", "As the Fermi level rises through the gap, the defect's charge goes from 0 to −1. (0/−1) isn't settled, and came out 0.07 eV above the valence-band top and 0.64 eV below the conduction-band bottom. No positive state was found to be stable in the gap.", "Counting from the valence-band top, the study from r²SCAN+rVV10's energies, in the same gap, has (0/−1) not settled.", "At a charge of −1, it has 4 Y at 2.97 to 3.05 Å, where Br had 4 Y at 2.97 to 3.02 Å. At a charge of 0, with one unpaired electron and 59% of the atoms' spin on six Y and one Pd, it has 4 Y at 2.97 to 3.08 Å, where Br had 4 Y at 2.97 to 3.02 Å, and lies 0.3 Å off the site.", "At a charge of 0 a carrier has a wide orbital, which in so small a cell gains up to 0.08 eV too much by exchange with itself, so it may be bound that much less. At a charge of 0 the structure wasn't relaxed in the hybrid, and may spread the hole too far in so polar a crystal, so its level may be deeper.", "The remaining notes are on the crystal's structure and ground state.", "In r²SCAN+rVV10, a gap as narrow as this crystal's is often half the real one, or less."]}, "run_times": {"this_property": ["Our DFT code, r²SCAN single point, 2 runs (17 atoms): 11 s (36 k-points) and 14 s (80 k-points) on 16 vCPUs (AMD EPYC).", "Our DFT code, r²SCAN single point with band energies, 3 runs (17 atoms, 48 k-points): from 14 s (bands at 15 k-points) to 25 s (bands at 155 k-points) on 16 vCPUs (AMD EPYC), summing to 56 s.", "Our DFT code, HSE06 single point with band energies (17 atoms, 18 k-points, bands at 5 k-points): 2.4 min on 32 vCPUs (Intel Xeon).", "Our DFT code, HSE06 single point (17 atoms, 18 k-points): 68 s on 32 vCPUs (Intel Xeon).", "Our DFT code, r²SCAN single point with band energies (17 atoms, 36 k-points, bands at 4 k-points): 5 s on 16 vCPUs (AMD EPYC).", "Our DFT code, r²SCAN DFPT Γ-point phonons, permittivity and Born charges with their ground state (17 atoms, 80 k-points, 150-point k-mesh for the density and further k-points of its own for the field's response): 16 min on 16 vCPUs (Intel Xeon).", "pydefect, finite-size charge corrections, 19 runs: 2 to 5 s each on 4 vCPUs (AMD EPYC), summing to 67 s.", "Our DFT code, HSE06 single point of the perfect supercell for the step to the valence-band top (51 atoms, 1 k-point): 24 s on 16 vCPUs (Intel Xeon).", "Our DFT code, HSE06 single point with band edges for the step to the valence-band top (17 atoms, 36 k-points): 35 s on 16 vCPUs (Intel Xeon).", "Its runs, timed or not, include those on the perfect crystal, and the semilocal search for the defect's structures."]}}